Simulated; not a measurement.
{"formula": "TiNbPdAl", "space_group": "P4mm", "property": "Bader charges", "method": {"name": "r²SCAN, with Bader's analysis of the density", "program": "our DFT code", "known_error": "In our tests on over 100 crystals, our DFT code's and VASP's mean charges of an element differed by 0.01 e in the median, and by about 0.3 e at most, in perchlorates, where our DFT code's match a calculation with all the electrons."}, "notes": ["A Bader charge is not an oxidation state: in a salt it's usually smaller, and in an alloy it also counts how the atoms share the space.", "Our own script averages the atoms' charges, and gives any maximum of the density on a bond between two like atoms of a non-metal or metalloid to those atoms.", "Electrons between the atoms, as in an electride, count as an atom's unless the density has a maximum there."], "caution": "The crystal's structure or ground state is in some doubt; see the notes after the results.", "values": {"mean_charges_e": {"Ti": 0.99, "Nb": -0.32, "Pd": -1.57, "Al": 0.9}, "mean_basin_volumes_Å3": {"Ti": 12.4, "Nb": 20.3, "Pd": 21.1, "Al": 10.4}}, "structure": {"cell": {"a": 2.865, "c": 7.817}, "sites": [["Ti", "1a", 0, 0, 0], ["Nb", "1b", 0.5, 0.5, 0.2849], ["Pd", "1b", 0.5, 0.5, 0.7503], ["Al", "1a", 0, 0, 0.5417]], "relaxed_in": "r²SCAN", "starting_structure": "a calculated one from the Alexandria database"}, "ground_state": {"method": "r²SCAN", "program": "our DFT code", "energy_above_hull_meV_per_atom": 60, "magnetic_order": "antiferromagnetic", "kind_of_order_is_decided_in_this_method": false}, "notes_on_the_results": {"notes": ["The remaining notes are on the crystal's structure and ground state.", "The magnetic order is undecided, since the lowest states are too close to rank with confidence. DFT often gives a metal weak moments that the real one lacks, so this one's may not be real.", "In its magnetic order, a distortion strains the crystal by up to 0.6%, which is averaged out in the structure that is given."]}, "run_times": {"this_property": ["Our DFT code, r²SCAN single point with Bader charges (8 atoms, 700 k-points, spin-polarised): 49 s on 16 vCPUs (AMD EPYC)."]}}